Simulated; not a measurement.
{"title": "A matched pair for the selective deposition of Mo: MoF₆, with no inhibitor, on Mo(110) and on hydroxylated Si₃N₄", "precursor": "MoF₆ [molybdenum hexafluoride]", "co-reactant": "H₂ [hydrogen]", "series": ["Selective deposition: each precursor, with no inhibitor, on two surfaces. The first is bare Mo(110), and the second is β-Si₃N₄(0001) with 6.0 OH and 6.0 NH per nm²", "Selective deposition: MoF₆ [molybdenum hexafluoride], with no inhibitor, on two surfaces. The first is bare Mo(110), and the second is each member in turn"], "method": "Plane-wave PAW DFT, on periodic slabs. Learned potentials quenched any glass and proposed the poses and paths, and r²SCAN+rVV10 refined the lowest, so it gives the structures, bond lengths and charges. The other functionals' energies are single points on those structures, with hybrids only where the slab has a gap. A lower pose or path may exist, and only a few sorts of first reaction were searched.", "known_errors": "Such calculations failed our test of whether they predict a measured selectivity. A kinetic rule, which we fixed beforehand, turned their energies into a call of growth on one surface, on the other, or with no selectivity. It was right for 22 of 50 published cases (44%), where always saying “no selectivity” is right for 25. Of the 25 selective cases it got 6 and had 3 backwards, and it called 9 of the other 25 selective. Where all the functionals agreed it was right for 19 of 38. On 24 further cases it got 11, as does that same guess. This tests the slabs, the energies and that rule together, and says nothing of any one energy's accuracy. The simpler comparisons of rates that are given here weren't tested themselves, and neither they nor the methods' agreement should be read as a forecast of whether or where a film grows. Each surface is one small, ideal patch, which is taken to stay as it is. A rate is that of the most reactive site that was found, however scarce, so a face with few such sites can seem as reactive as one with many. Steps, grain boundaries, dirt, later reactions, the precursor's decomposition in the gas and the growth of nuclei are left out, so a ratio of first steps' rates isn't a film's selectivity. This method's transition states missed our check against measurements: r²SCAN+rVV10 put 18 of 19, mostly of small molecules on silicon and metals, lower against the gas than experiments do, and was off by 0.38 eV on average (76% of their mean size, or 3.7 decades in a rate at 250 °C), and rev-vdW-DF2 by 0.30 eV (59%). A second check judged r²SCAN+rVV10's mean errors by pass marks that we fixed beforehand. Its measurements are mostly of small molecules, and its desorptions mostly of weakly bound ones, near 200 K. The 55 free-energy barriers to desorption from metals were 22% off, mostly too high, which passes, but is no better than guessing one value for all (rev-vdW-DF2 was 30% off, mostly too low, and misses). Without Au and Ag r²SCAN+rVV10's error is 32%, which would miss. The 31 on bare oxides and graphite were 18% off, which passes (rev-vdW-DF2 was 29% off, and misses). The 20 prefactors of desorption were 1.5 decades off, mostly too high, which only just passes, but is no better than guessing one value for all. The 16 free-energy barriers to a first reaction on metals were 26% off, mostly too low, which misses (rev-vdW-DF2 was 26% off, mostly too low, and misses). The 14 free-energy barriers to a layer's decomposition on metals were 51% off, mostly too high, which misses, and is no better than guessing one value for all (rev-vdW-DF2 was 50% off, and misses). The worst was four times too high, in a perfect layer that left its fragments no free site, and 3 more layers gave no value. The 10 chances that a precursor reacts at a collision were 4.2 decades off, too high in 8, which misses, and is no better than guessing one value for all (rev-vdW-DF2 was 4.0 decades off, too high in 8, and misses). About half of those references are our estimates from the dose that saturates a face, whereas the calculation is for its best site. The 12 chances that H₂ or CH₄ reacts at a collision with a metal were 1.6 decades off, too high in 12, which passes (rev-vdW-DF2 was 1.0 decades off, too high in 10, and passes). The 43 full layers' densities were 27% off, which misses. On metals the outcome was right for 42 of 43 molecules that react on heating, and 18 of 27 that leave whole, which misses. Another 5 of its slowest cases hadn't ended. No rate was checked for a precursor of Mo, Ru or Hf, on a native oxide, or for any precursor on a layer. The hydroxylated Si₃N₄ slab isn't in its lowest form. The values here count from the slab as it was prepared, unless they say otherwise.", "definitions": "Energies are electronic ones, in eV, with no zero-point term. A binding energy, a top and a reaction energy count from the surface and the molecule apart, and are negative where they lie lower. A reaction's top is its highest saddle, or what stands in for one, and its products may lie higher still. Its barrier is that top above the whole molecule's bound state, as it's given. No barrier was searched between that state and the gas or a path's start, so the desorption barrier is taken as the binding's size. A reaction's values are those of the site where its path was followed, and its product may lie lower at another. A table of the fastest reaction's rates takes each method's own fastest at each temperature. A star marks what is bound to the surface, and ·H a molecule or ligand that has taken up a hydrogen.", "rates": {"about": "Rates are by transition-state theory, from each named method's energies on r²SCAN+rVV10's structures, with a value for each temperature. The spread is the range of the methods' logarithms. rev-vdW-DF2 and optB88-vdW are close kin, so their agreement shows little. Gases are ideal, with their translation, rigid rotation, symmetry number and spin. Calculated vibrations are r²SCAN+rVV10's harmonic ones, of the whole molecule and of the surface's light atoms that it engages. A small imaginary one counts as real, and any under 50 cm⁻¹ is raised to that. Estimated vibrations come from a rule of ours, which turns a gas's rigid motions into soft vibrations and is fitted to calculated ones, so their prefactors are only typical ones. On 919 calculated states, most of them outside that fit, it misses the free energy's thermal part by 12% on average (about 13-fold in a rate at 280 °C), and by far more with bulky ligands, so it's shifted to match a like calculated state where there is one. Every site is taken to cover 0.2 nm², to match the calculated one, to ignore its neighbours and to trap each molecule that strikes it while it's empty. Desorption follows from that by detailed balance. “At once” marks a constant over kT/h, about 10¹³ s⁻¹, where this theory fails and no spread is given. A reaction's rate is how fast an unreacted site is converted for good, if that were its only reaction. A product can fall back until its by-product leaves, or until a further step uses it up, which is assumed to take a second. Only the time that a site spends unreacted is counted, so a rate can exceed that step's. A reaction with no barrier, whose product lies below the bound molecule, is taken straight from the gas, with no wait as that molecule, so its rate is an upper limit. An H atom that splits off an arriving molecule on a metal is assumed not to return. The rate includes the wait for a molecule, so it can't exceed the collisions, and methods that all reach that limit may still differ on the barrier. Tunnelling, other conformers and a weakly bound molecule's free gliding are left out, so the spread isn't the whole error. These are single steps on an ideal face, and not rates of growth.", "celsius": [250, 400, 550], "pressures_Pa": {"precursor": 10, "co-reactant": 100}}, "surfaces": {"Mo(110)": {"is": "bare Mo(110)", "work_function_eV": {"r²SCAN+rVV10": 4.74}}, "hydroxylated Si₃N₄": {"is": "β-Si₃N₄(0001) with 6.0 OH and 6.0 NH per nm²", "note": "The crystal's own narrow channels run straight through the slab, to its held back. Its lowest empty level lies at its back.", "slab's_band_edges_from_the_vacuum_eV": {"r²SCAN+rVV10": {"highest_filled": -6.61, "lowest_empty": -1.92}, "HSE06-D3(BJ)": {"highest_filled": -7.25, "lowest_empty": -2.17}}}}, "precursor_on_the_clean_surfaces": {"Mo(110)": {"cell": "1.12 nm², 64 atoms before the gas, 3×3 k-points and 570 eV", "whole_molecule": {"held_by": "4 bonds between its F and the face's Mo and 2 bonds between its Mo and the face's Mo", "shortest_distances_Å": {"its F to the face's Mo": 2.07, "its Mo to the face's Mo": 3.21}, "its_most_stretched_bond": "Mo–F, by 13%", "bader_charge_of_the_bound_molecule_e": -1.64, "binding_energy_eV": {"r²SCAN+rVV10": -3.39, "rev-vdW-DF2": -2.59, "optB88-vdW": -2.79, "spread": "0.80 eV (24%)"}, "vibrations": "calculated", "desorption": {"log10_prefactor_per_second_at_400_C": 15.7, "log10_rate_constant_per_second": {"r²SCAN+rVV10": [-15.9, -8.8, -4.3], "rev-vdW-DF2": [-8.1, -2.8, 0.6], "optB88-vdW": [-10.0, -4.3, -0.7], "spread": [7.8, 6.0, 4.9]}}}, "fastest_reaction_by_r²SCAN+rVV10_at_400_C": {"equation": "MoF₆ → MoF₄* + F* + F*", "doubts": ["Some of these results are doubtful; see the notes after them."], "sort": "a reaction in which its Mo–F bond parts", "bader_charge_of_the_gas's_atoms_at_its_end_e": -3.02, "vibrations": "calculated", "notes_on_the_results": {"doubts": ["No barrier was found on the path to its product, so its rate is an upper limit.", "Its reaction energy is that of a lower form of the product, to which no way was calculated."]}}, "other_reactions": [{"equation": "MoF₆ → MoF₄* + F* + F*, in which further bonds part too", "doubts": ["Some of these results are doubtful; see the notes after them."], "notes_on_the_results": {"doubts": ["Bonds other than its own changed too, and the energies include that.", "Its reaction energy is that of a lower form of the product, to which no way was calculated."]}}]}, "hydroxylated Si₃N₄": {"cell": "1.50 nm², 150 atoms before the gas, 1×1 k-points and 570 eV", "doubts": ["Some of these results are doubtful; see the notes after them."], "whole_molecule": {"held_by": "1 bond between its Mo and the face's O and 4 hydrogen bonds between its F and the face's H", "shortest_distances_Å": {"its Mo to the face's O": 1.89, "its F to the face's H": 1.79}, "its_most_stretched_bond": "Mo–F, by 11%", "bader_charge_of_the_bound_molecule_e": -0.47, "binding_energy_eV": {"r²SCAN+rVV10": -0.77, "rev-vdW-DF2": -0.41, "optB88-vdW": -0.68, "HSE06-D3(BJ)": -0.59, "spread": "0.36 eV (47%)"}, "vibrations": "calculated", "desorption": {"log10_prefactor_per_second_at_400_C": 16.7, "log10_rate_constant_per_second": {"r²SCAN+rVV10": [10.7, 12.1, 12.9], "rev-vdW-DF2": ["at once", "at once", "at once"], "optB88-vdW": [11.6, 12.8, "at once"], "HSE06-D3(BJ)": [12.5, "at once", "at once"]}}}, "fastest_reaction_by_r²SCAN+rVV10_at_400_C": {"equation": "O–H* + MoF₆ → O–MoF₅* + HF", "doubts": ["Its top is the highest structure on the lowest way through all that DFT's search calculated, and may be no true saddle.", "Some of these results are doubtful; see the notes after them."], "sort": "exchange of its F with the face's O–H", "lengths_at_its_top_Å": {"N–H, parting": 1.25, "H–F, forming": 1.17, "Mo–O, forming": 1.84}, "reaction_energy_with_the_by_product_in_the_gas_eV": {"r²SCAN+rVV10": -0.18, "rev-vdW-DF2": -0.13, "optB88-vdW": -0.28, "HSE06-D3(BJ)": -0.34, "spread": "0.21 eV (117%)"}, "desorption_barrier_of_the_by_product_eV": {"r²SCAN+rVV10": 0.26, "rev-vdW-DF2": 0.09, "optB88-vdW": 0.14, "HSE06-D3(BJ)": 0.07, "spread": "0.19 eV (73%)"}, "vibrations": "calculated", "log10_prefactor_per_second_at_400_C": 12.8, "notes_on_the_results": {"doubts": ["An approximate top stands in for its transition state, so its rate is rough."]}}, "other_reactions": [{"equation": "MoF₆ → MoF₅* + F*, opening one of the face's Si–N bonds", "doubts": ["Some of these results are doubtful; see the notes after them."], "notes_on_the_results": {"doubts": ["At 400 °C its product mostly falls back.", "Another proposed path, which might be lower, came to nothing in DFT.", "A path with a saddle 0.29 eV lower was passed over, for its poorer product or its other stages."]}}], "notes_on_the_results": {"doubts": ["One of the face's protons moved to, or well towards, another atom under the bound molecule. The binding includes that, and no barrier to it was searched for."]}}}, "co_reactant_on_the_clean_surface": {"Mo(110)": {"cell": "1.12 nm², 64 atoms before the gas, 3×3 k-points and 510 eV", "whole_molecule": {"held_by": "2 bonds between its H and the face's Mo", "shortest_distances_Å": {"its H to the face's Mo": 1.88}, "its_most_stretched_bond": "H–H, by 17%", "bader_charge_of_the_bound_molecule_e": -0.17, "binding_energy_eV": {"r²SCAN+rVV10": -0.5, "rev-vdW-DF2": -0.4, "optB88-vdW": -0.35, "spread": "0.15 eV (30%)"}, "vibrations": "calculated", "desorption": {"log10_prefactor_per_second_at_400_C": 14.4, "log10_rate_constant_per_second": {"r²SCAN+rVV10": [10.2, 11.2, 11.7], "rev-vdW-DF2": [11.1, 11.9, 12.3], "optB88-vdW": [11.6, 12.3, 12.6], "spread": [1.4, 1.1, 0.9]}}}, "fastest_reaction_by_r²SCAN+rVV10_at_400_C": {"equation": "H₂ → H* + H*", "doubts": ["Some of these results are doubtful; see the notes after them."], "sort": "scission of its H–H bond", "lengths_at_its_top_Å": {"H–H, parting": 1.06}, "bader_charge_of_the_gas's_atoms_at_its_end_e": -0.98, "barrier_eV": {"r²SCAN+rVV10": 0.05, "rev-vdW-DF2": 0.07, "optB88-vdW": 0.08, "spread": "0.03 eV"}, "top_eV": {"r²SCAN+rVV10": -0.45, "rev-vdW-DF2": -0.34, "optB88-vdW": -0.27, "spread": "0.18 eV (40%)"}, "reaction_energy_eV": {"r²SCAN+rVV10": -1.62, "rev-vdW-DF2": -1.41, "optB88-vdW": -1.33, "spread": "0.29 eV (18%)"}, "vibrations": "calculated", "log10_prefactor_per_second_at_400_C": 13.0, "notes_on_the_results": {"doubts": ["By r²SCAN+rVV10 at 400 °C its H could return within a second, so its rate holds only if that H is carried off."]}}, "log10_rate_of_the_fastest_reaction_per_site_per_second": {"r²SCAN+rVV10": [6.2, 6.2, 6.1], "rev-vdW-DF2": [6.2, 6.1, 6.0], "optB88-vdW": [6.2, 6.0, 5.9], "spread": [0.0, 0.2, 0.2]}}}, "co_reactant_on_what_the_precursor_leaves_at_250_C": {"hydroxylated Si₃N₄": {"cell": "1.50 nm², 155 atoms before the gas, 1×1 k-points and 570 eV", "doubts": ["Some of these results are doubtful; see the notes after them."], "whole_molecule": {"held_by": "no bond or hydrogen bond, going by distances", "shortest_distances_Å": {"its H to the face's O": 2.75}, "bader_charge_of_the_bound_molecule_e": 0.0, "binding_energy_eV": {"r²SCAN+rVV10": -0.06, "rev-vdW-DF2": -0.04, "optB88-vdW": -0.07, "HSE06-D3(BJ)": -0.06, "spread": "0.03 eV"}, "vibrations": "calculated", "desorption": {"log10_prefactor_per_second_at_400_C": 12.4, "log10_rate_constant_per_second": {"r²SCAN+rVV10": [12.9, 12.8, 12.7], "rev-vdW-DF2": ["at once", 13.0, 12.9], "optB88-vdW": [12.8, 12.8, 12.7], "HSE06-D3(BJ)": [12.9, 12.9, 12.8], "spread": [null, 0.2, 0.2]}}}, "fastest_reaction_by_r²SCAN+rVV10_at_400_C": {"equation": "MoF₅* + H₂ → MoHF₄* + HF", "sort": "transfer of its hydrogen to the fragment's F", "lengths_at_its_top_Å": {"H–H, parting": 0.99, "H–F, forming": 1.16, "Mo–H, forming": 1.86}, "barrier_eV": {"r²SCAN+rVV10": 1.38, "rev-vdW-DF2": 1.45, "optB88-vdW": 1.52, "HSE06-D3(BJ)": 1.46, "spread": "0.14 eV (10%)"}, "top_eV": {"r²SCAN+rVV10": 1.32, "rev-vdW-DF2": 1.41, "optB88-vdW": 1.44, "HSE06-D3(BJ)": 1.4, "spread": "0.12 eV (9%)"}, "reaction_energy_with_the_by_product_in_the_gas_eV": {"r²SCAN+rVV10": 1.22, "rev-vdW-DF2": 1.32, "optB88-vdW": 1.37, "HSE06-D3(BJ)": 0.9, "spread": "0.47 eV (39%)"}, "desorption_barrier_of_the_by_product_eV": {"r²SCAN+rVV10": 0.63, "rev-vdW-DF2": 0.6, "optB88-vdW": 0.62, "HSE06-D3(BJ)": 0.48, "spread": "0.15 eV (24%)"}, "vibrations": "calculated", "log10_prefactor_per_second_at_400_C": 9.7}, "log10_rate_of_the_fastest_reaction_per_site_per_second": {"r²SCAN+rVV10": [-10.0, -7.0, -5.1], "rev-vdW-DF2": [-10.8, -7.7, -5.7], "optB88-vdW": [-11.1, -7.9, -5.9], "HSE06-D3(BJ)": [-10.7, -7.6, -5.6], "spread": [1.1, 0.9, 0.8]}, "notes_on_the_results": {"doubts": ["D3's coefficients for Mo switch near these structures, by a step of about 0.08 eV for each such atom, so HSE06-D3(BJ)'s values are less sure."]}}}, "comparison": {"about": "These are calculated steps on ideal slabs, and no forecast of whether or where a film grows, even where the methods agree. A rule that we built on such steps called 22 of 50 published cases of selective deposition rightly (44%), where always saying “no selectivity” gets 25. What follows comes from the same states as the rates above. The precursor's uptake is how often an empty site gains it for at least a second. Where the bound molecule stays that long, every collision is assumed to count, less any that a calculated saddle before that state turns back. Otherwise it's the collisions times the chance of its likeliest reaction that leaves its central atom there. It has a range where a product can fall back or carry that atom off, or where the whole molecule, if it ignored its neighbours, would fill most sites but leaves within a second, as the further step that uses that state up takes a second or no time. Where r²SCAN+rVV10 has a by-product leave within that second, its calculated exit is the further step, and gives no range.", "log10_of_the_precursor's_uptake_on_Mo(110)_over_that_on_hydroxylated Si₃N₄": {"r²SCAN+rVV10": [3.9, 3.9, 3.9], "rev-vdW-DF2": [6.0, 5.6, 5.3], "optB88-vdW": [4.1, 4.1, 4.1], "spread": [2.1, 1.7, 1.4]}, "at_400_C": "By r²SCAN+rVV10, on Mo(110) the precursor binds by 3.4 eV and stays, and is assumed to be taken up at every collision, which is an upper limit, as any barrier on its way in is left out. On hydroxylated Si₃N₄ the precursor is taken up by reacting (O–H* + MoF₆ → O–MoF₅* + HF), at very roughly 10^0 s⁻¹. On hydroxylated Si₃N₄ the top is approximate, so the rate is rough. Its calculated uptake is at least tenfold faster on Mo(110) by all 3 methods. It's over 1 s⁻¹ on both by r²SCAN+rVV10 and optB88-vdW."}, "run_times": {"about": "Measured hours of all the calculations that this pair draws on, most of which other records share. A card is a GPU.", "programs": ["dft", "dft", "PET-MAD-S 1.6.0", "simple-dftd3 1.7"], "r²SCAN+rVV10": {"core_hours": 1084.86}, "rev-vdW-DF2": {"core_hours": 45.19}, "optB88-vdW": {"core_hours": 59.36}, "HSE06-D3(BJ)": {"core_hours": 3.43, "card_hours": 0.07}, "searches, and other runs": {"core_hours": 259.06, "card_hours": 0.22}}}